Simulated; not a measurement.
{"formula": "CsTlSiSe3", "space_group": "P-1", "property": "band gap", "method": {"name": "HSE06, without phonons or spin–orbit coupling, but for the values that name the coupling", "program": "dft", "known_error": "In our tests on 150 semiconductors to which it gave 1 to 4 eV, HSE06 missed the measured gap by 0.3 eV on average, and was up to about 1 eV too narrow in ionic ones."}, "notes": ["HSE06's band edges were sought on its k-mesh, at points where the ground state's bands lie at or near their edges, and where its own levels pointed to a narrower gap. So a place that symmetry doesn't fix is usually taken from those bands, and is only rough.", "The change that spin–orbit coupling makes to the gap is from HSE06 made self-consistent with it.", "Coordinates of k are in the reciprocal axes of the conventional cell."], "structure": {"cell": {"a": 7.126, "b": 7.424, "c": 8.843, "alpha": 75.1, "beta": 66.57, "gamma": 66.15}, "sites": [["Cs", "2i", 0.2273, 0.421, 0.1723], ["Tl", "2i", 0.3992, 0.8173, 0.387], ["Si", "2i", 0.1192, 0.9526, 0.8138], ["Se", "2i", 0.1487, 0.1788, 0.5924], ["Se", "2i", 0.2414, 0.9882, 0.0105], ["Se", "2i", 0.2806, 0.6423, 0.7465]], "relaxed_in": "r²SCAN+rVV10", "starting_structure": "a calculated one from the Open Quantum Materials Database"}, "values": {"band_gap_eV": 2.61, "gap_type": "indirect", "valence_top_at": "zone-boundary point k = (0.5, 0.5, 0.5)", "conduction_bottom_at": "near k = (0, 0, 0.33)", "least_direct_gap_eV": 2.88, "least_direct_gap_at": "zone-boundary point k = (0.5, 0.5, 0.5)", "band_gap_with_spin_orbit_eV": 2.56, "least_direct_gap_with_spin_orbit_eV": 2.75}, "ground_state": {"method": "r²SCAN+rVV10", "program": "dft", "energy_above_hull_meV_per_atom": 0, "band_gap_eV": 2.23, "band_gap_with_spin_orbit_eV": 2.18, "magnetic_order": "none"}, "run_times": {"this_property": ["HSE06 single point with band energies (12 atoms, 36 k-points, bands at 7 k-points): 25 s on 32 vCPUs (Intel Xeon).", "HSE06 single point with band energies (12 atoms, 12 k-points, bands at 2 k-points): 19 s on 16 vCPUs (Intel Xeon).", "HSE06+SOC single point with band energies (12 atoms, 12 k-points, bands at 2 k-points): 1.9 min on 32 vCPUs (Intel Xeon).", "Together these used 80 vCPU-minutes."]}}